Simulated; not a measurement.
{"fragment": "AlH3I", "formula": "AlH3I", "face": "Al₃Ti(110)", "about": "Part of a network of reactions for the thermal atomic layer deposition of Al3Ti on itself. The slab was cut from the crystal at rev-vdW-DF2's lattice (a = 3.833, c = 8.610 Å), and is 8.1 Å thick, with its lowest 57% of atoms held and Al outermost. In rev-vdW-DF2 it had the lowest surface energy of 23 endings of 9 low-index faces that aren't polar, each in its smallest cell, at chemical potentials midway between those of the film's equilibria with its two neighbouring solids. In rev-vdW-DF2's tests of this slab with Cl, CO and an adatom, a finer k-mesh than the energies' moved an energy of adsorption by up to 0.03 eV (1.9%), a wider cell (where the site was the same) by 0.007 eV (0.5%), and more held layers by 0.07 eV (4.5%), where the percentages are of those energies' mean size.", "method": "Plane-wave PAW DFT. rev-vdW-DF2 made the structures and vibrations, from starts that learned potentials proposed, and r²SCAN+rVV10, optB88-vdW and RPBE are single points on those structures. optB88-vdW is close kin to rev-vdW-DF2, so their agreement shows little, and RPBE has no dispersion, so it binds large fragments too weakly. A star marks what is adsorbed. Each fragment is alone in its cell on a clean face, where a film that grows is crowded and rough. Energies are electronic, with no zero-point energy unless they say so. The slab is Al66Ti18, with its lowest 48 atoms held, in a cell of 1.40 nm² by 25 Å, with a dipole correction. Its k-mesh is 2×2 shifted for structures and 3×3 shifted for energies, which are extrapolated from a Gaussian smearing of 0.2 eV. Each energy had a search for lower electronic states. rev-vdW-DF2's also tested for a magnet, and the other methods have spin only where it found one. Free molecules and solids were relaxed in rev-vdW-DF2 too, in cells and meshes of their own, and each method has one cutoff for them and the slab. Atoms count as bonded within 1.22 times the sum of their covalent radii plus 0.1 Å, and hollows of different stacking aren't told apart. Wavenumbers are with the slab held still, so by the reduced mass the stretch of a bond to one of its atoms is too low, by up to about half where that atom is much the lighter.", "search": "The learned potential PET-MAD relaxed 40 starts, which were made by docking it at random sites. It then tried 16 changes to the lowest. Another learned potential relaxed 96 more starts. DFT relaxed 5 of the proposed structures.", "known_errors": ["Against 9 binding energies of H, O and small molecules on Ru, Rh and Ir, derived from measurements, the mean absolute error was 0.33 eV (29% of the mean size) in rev-vdW-DF2, 0.49 (43%) in r²SCAN+rVV10, 0.33 (29%) in optB88-vdW and 0.29 (25%) in RPBE. In rev-vdW-DF2, all of them were too strong. RPBE's error is mostly that of NH₃ and two alkanes, which it binds too weakly or not at all. In rev-vdW-DF2, 7 differences between them of over 0.2 eV (0.61 on average) were 25% off, and 100% had the right sign. So rev-vdW-DF2 missed our pass mark (0.2 eV and 25%, with differences under 50% off and 85% right in sign). Trends between faces are barely tested. No measured case had a halogen, a precursor or a large ligand, or was on Mo or a compound.", "In all 26 whole reactions that were checked against tabulated enthalpies (of metal halides, carbonyls and RuO₄), all four methods put the way from the gaseous precursor to the film too far uphill, by a mean 1.6 to 1.9 eV a molecule (47% to 57% of the mean size). Their spread doesn't show this error, and how it's shared among the steps is unknown.", "A random 75 early fragments were searched again, about three times as hard and from another seed. In rev-vdW-DF2 that found a state over 0.1 eV lower (3% of a mean formation energy) in 6 of them, by at most 0.8 eV. The larger ones among them had had about 50 to 65 starts on PET-MAD, where later ones have 112."], "first_starts_that_became_something_else_on_PET-MAD": {"AlH2I* + H*": 11, "AlH3* + I*": 3, "AlH2* + H* + I*": 1, "AlHI* + 2 H*": 1}, "formation_energy_eV": {"reaction": "Al(solid) + HI(g) + H2(g) → AlH3I*", "rev-vdW-DF2": -2.17, "r²SCAN+rVV10": -2.34, "optB88-vdW": -2.28, "RPBE": -1.48, "range": "0.86 eV, 42% of their mean size (0.17 eV without RPBE)", "signs": "agree"}, "in_rev-vdW-DF2": {"bonded": "Al to 2 Al and 1 Ti; H to 1 Al (×2); H to 1 Al and 1 Ti", "bonds_to_the_slab_Å": {"Al1–Al(s)": [2.57, 2.68], "Al1–Ti(s)": [2.69], "H2–Al(s)": [1.8], "H3–Ti(s)": [1.86], "H3–Al(s)": [1.93], "H4–Al(s)": [1.79]}, "own_bonds_Å": {"Al1–H2": 1.76, "Al1–H3": 1.95, "Al1–H4": 1.75, "Al1–I5": 2.57}, "bader_charge_e": -1.77, "bader_charges_e": {"Al1": 1.51, "H2": -0.83, "H3": -0.9, "H4": -0.86, "I5": -0.69}, "work_function_eV": {"clean": 4.3, "with_it": 4.49}, "d_band_centre_of_the_bonded_atoms_when_clean_eV": 1.23, "largest_move_of_a_slab_atom_Å": 0.15, "wavenumbers_cm-1": "13 25 90 172 214 366 438 508 662 739 1021 1169 1244 1279 1298", "poses_and_their_eV_above_it_on_the_structures_mesh": [["Al to 2 Al and 1 Ti; H to 1 Al (×2); H to 1 Al and 1 Ti", 0.0], ["Al to 2 Al and 1 Ti; H to 1 Al and 1 Ti; H to 1 Al (×2)", 0.0], ["Al to 4 Al and 1 Ti; H to 1 Al (×3); I to 1 Al", 0.08]], "structure_Å": "Al1 0.00 0.00 1.38; H2 1.31 1.11 1.76; H3 1.29 -0.84 0.19; H4 -1.13 1.28 1.76; I5 -0.20 -1.81 3.20; Ti(s) 0.17 -0.50 -1.25; Al(s) 1.56 1.76 0.09; Al(s) -1.31 1.77 0.05; Al(s) 1.50 -2.75 -0.05"}, "doubts": ["Some of these results are doubtful; see the notes after them."], "notes_on_the_results": {"doubts": ["In DFT 1 of its 5 starts didn't stay whole, and the lowest of those became AlH2I* + H*, so this minimum may be a high and short-lived one, whose energy is no guide to how strongly the face binds it."]}, "run_times": ["a search for a fragment's poses with the learned potential PET-MAD (89 atoms): 177 s on 16 vCPUs (AMD EPYC).", "relaxations with a learned potential, and not DFT (89 atoms): 15 s on one shared H100.", "rev-vdW-DF2 relaxation of a slab, 6 runs (84 to 89 atoms): 22 to 91 s each on 16 vCPUs (AMD EPYC).", "rev-vdW-DF2 single point on a slab, with a search for lower electronic states, 4 runs (84 to 89 atoms): 16 to 273 s each on 16 vCPUs (AMD EPYC, Intel Xeon).", "r²SCAN+rVV10 single point on a slab, with a search for lower electronic states, 2 runs (84 to 89 atoms): 87 to 91 s each on 16 vCPUs (AMD EPYC).", "optB88-vdW single point on a slab, with a search for lower electronic states, 2 runs (84 to 89 atoms): 23 to 38 s each on 16 vCPUs (AMD EPYC).", "RPBE single point on a slab, with a search for lower electronic states, 2 runs (84 to 89 atoms): 21 to 62 s each on 16 vCPUs (AMD EPYC, Intel Xeon).", "rev-vdW-DF2 force constants of an adsorbate by finite differences in the DFT code (89 atoms): 285 s on 16 vCPUs (AMD EPYC)."]}